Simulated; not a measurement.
{"formula": "C12H18Cu4I4N4", "space_group": "P-1", "property": "orbital make-up of the electronic states", "method": {"name": "r²SCAN+rVV10, with Löwdin's projections of the states", "program": "our DFT code", "known_error": "In our tests on 61 crystals, our DFT code and VASP agreed within 0.05 eV on a centre and 1 point on a share nine times in ten, but another choice of orbitals often changes a share by 10 to 60% of itself, and typically moves a centre by 0.1 eV, or by 0.3 for an early metal's d and 0.7 for a metal's p."}, "notes": ["Our DFT code projects the states on free atoms' orbitals, made orthogonal by Löwdin's method, and our own script averages over energy, so counts and shares are approximate.", "A shell's centre is the mean energy of the middle 80% of its filled states, over all its element's atoms, and its marks are the means around their 10% and 90% points. Its count includes its share of the bonds, so a formally empty shell has one too.", "Energies are from the valence-band top, and states are counted down to −12 eV. A shell may have gaps between its marks, so its centre is a mean and needn't be a level. Weight in a distant band can pull a mark far out, and the centre too.", "The shares of the highest filled and the lowest empty state are means over any states that are degenerate with them. Those within 0.3 eV can differ, since a flatter band nearby can outweigh that state.", "These states are calculated without spin–orbit coupling, which would split I 5p.", "The remaining notes are on the crystal's structure and ground state.", "r²SCAN binds monovalent Cu in halides too weakly against divalent Cu and the metal, by 0.3 to 0.5 eV for each Cu atom in our tests against measurement. So it makes the real CuCl, CuBr and CuI unstable, and halides with less Cu too stable.", "r²SCAN+rVV10 puts Cu's and Ag's filled d levels too high, so such a compound's gap is typically 0.6 to 1.1 eV too narrow, and can close."], "caution": "Some of these results are doubtful; see the notes after them.", "structure": {"cell": {"a": 4.169, "b": 10.231, "c": 12.201, "alpha": 108.78, "beta": 95.01, "gamma": 93.72}, "sites": [["N", "2i", 0.0584, 0.2316, 0.2132], ["N", "2i", 0.331, 0.095, 0.2851], ["H", "2i", 0.1305, 0.8987, 0.1619], ["H", "2i", 0.2123, 0.9303, 0.9298], ["H", "2i", 0.1695, 0.9573, 0.4275], ["H", "2i", 0.2385, 0.8754, 0.6076], ["H", "2i", 0.3145, 0.128, 0.5165], ["H", "2i", 0.2941, 0.64, 0.6132], ["H", "2i", 0.3467, 0.4426, 0.3867], ["H", "2i", 0.3706, 0.0492, 0.6917], ["H", "2i", 0.4128, 0.3409, 0.4786], ["Cu", "2i", 0.0223, 0.6111, 0.8442], ["Cu", "2i", 0.4961, 0.4516, 0.8468], ["C", "2i", 0.0342, 0.9043, 0.8546], ["C", "2i", 0.1331, 0.01, 0.1891], ["C", "2i", 0.2796, 0.2282, 0.2978], ["C", "2i", 0.3883, 0.0288, 0.4627], ["C", "2i", 0.4458, 0.3491, 0.3929], ["C", "2i", 0.4507, 0.9515, 0.6387], ["I", "2i", 0.0593, 0.6439, 0.2898], ["I", "2i", 0.4654, 0.3049, -0.0027]], "relaxed_in": "r²SCAN+rVV10", "starting_structure": "a measured one from the Crystallography Open Database"}, "values": {"filled_shells": {"N 2p": {"electrons_per_atom": 3.4, "centre_eV": -6.23, "lower_mark_eV": -11.2, "upper_mark_eV": -2.7}, "H 1s": {"electrons_per_atom": 0.7, "centre_eV": -6.73, "lower_mark_eV": -10.3, "upper_mark_eV": -4.5}, "Cu 3d": {"electrons_per_atom": 9.8, "centre_eV": -1.42, "lower_mark_eV": -3.2, "upper_mark_eV": -0.5}, "C 2p": {"electrons_per_atom": 2.8, "centre_eV": -6.5, "lower_mark_eV": -10.2, "upper_mark_eV": -2.6}, "I 5p": {"electrons_per_atom": 5.4, "centre_eV": -3.17, "lower_mark_eV": -4.9, "upper_mark_eV": -0.6}}, "shares_within_0.3_eV_of_the_valence_band_top_percent": {"Cu 3d": 62, "I 5p": 32, "N 2p": 3, "C 2p": 1, "the rest": 3}, "shares_within_0.3_eV_of_the_conduction_band_bottom_percent": {"I 5p": 16, "C 2p": 10, "H 1s": 8, "N 2p": 3, "Cu 3d": 2, "the rest": 62}, "shares_of_the_highest_filled_state_percent": {"I 5p": 49, "Cu 3d": 49, "the rest": 1}, "shares_of_the_lowest_empty_state_percent": {"I 5p": 15, "H 1s": 8, "C 2p": 6, "Cu 3d": 2, "N 2p": 1, "the rest": 67}}, "ground_state": {"method": "r²SCAN+rVV10", "program": "our DFT code", "energy_above_hull_meV_per_atom": 170, "magnetic_order": "none"}, "notes_on_the_results": {"notes": ["What a shell has below the lowest energy that is counted, as in the 2s bands of N, O and F, is left out, so its count can be short. That limit may run through a band here, so the marks and centres of N 2p, H 1s and C 2p may depend on it.", "The rest of the states lies in shells that aren't named, such as most elements' outer s, or in no orbital, as between the atoms. At the conduction-band bottom it is so large that the named shells are a poor description. Most metals' empty p shells aren't projected on, so their neighbours' counts and shares take in part of that weight."]}, "run_times": {"this_property": ["Our DFT code, r²SCAN+rVV10 single point with density of states (42 atoms, 54 k-points, 420-point k-mesh for the density of states): 2.2 min on 16 vCPUs (AMD EPYC)."]}}